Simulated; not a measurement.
{"formula": "OsSb2", "space_group": "Pnnm", "property": "the gap and the moments in HISS, a hybrid with two range separations", "method": {"name": "a middle-range hybrid, starting from the crystal as relaxed in r²SCAN", "program": "dft", "run_in": "HISS", "in_general": "HISS has exact exchange only at middle range (Lucero et al., 2012). Spin–orbit coupling and zero-point motion are left out. Allowing for those, in our tests it usually beat HSE06 in main-group semiconductors above 1.5 eV (tetrahedral ones mostly within 0.3), copper and silver halides, and wide-gap ionic crystals, though there it stays too narrow. Narrower gaps were too wide, and transition-metal oxides' by up to 3 eV. The DFT code gives the levels and the moments, and our own scripts find the band edges among them.", "caveats": ["The authors of HISS fitted its three parameters partly to the band gaps of a small set of solids, and this crystal may have been among them."]}, "notes": ["The DFT code calculated the crystal as relaxed in r²SCAN, with no atom moved, in HISS, which has exact exchange only at middle range, on PBE: at most 36%, where two electrons are 0.8 Å apart, and none where they meet or are far apart."], "values": {"band_gap_by_HISS_in_eV": 1.09, "excess_of_the_least_direct_gap_over_the_band_gap_by_HISS_in_eV": 0.61}, "structure": {"cell": {"a": 5.967, "b": 6.723, "c": 3.243}, "sites": [["Os", "2a", 0, 0, 0], ["Sb", "4g", 0.1819, 0.3589, 0]], "relaxed_in": "r²SCAN", "starting_structure": "a measured one from the Crystallography Open Database"}, "notes_on_the_results": {"notes": ["Band gap (HISS): 1.09 eV, indirect, from the zone-boundary point k = (0.5, 0.5, 0.5) to a point near k = (0, 0, 0.25). The least direct gap is 1.70 eV, at a point near k = (0, 0.23, 0.25). r²SCAN's own gap is 0.50 eV, and its least direct gap is 0.95 eV. Here k is in the reciprocal axes of the conventional cell."]}, "run_times": {"this_calculation": ["HISS single point with band energies (6 atoms, 108 k-points, bands at 10 k-points): 71 s on 16 vCPUs (AMD EPYC)."]}}